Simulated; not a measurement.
{"formula": "AgInGeTe4", "space_group": "I-4", "property": "point defect", "of": {"defect": "interstitial H"}, "method": {"name": "HSE06 supercell at one k-point, with the atoms held where r²SCAN+rVV10 left them after a search in PBEsol, and corrected for its size", "program": "VASP 6.6.1, with our DFT code for the band gap and the permittivities, and pydefect 0.10.1 for the correction", "known_error": "Hydrogen's levels were 0.09 eV from measured ones on average in eight semiconductors."}, "notes": ["Charges from +1 to −1 were calculated, in a supercell of 56 atoms whose images lie 12.3 Å apart. There, at one mean-value k-point, away from Γ, VASP relaxed nine defect structures with PBEsol, and then, with r²SCAN+rVV10, the best at each charge that the defect held. A relaxation stops, often at its first step in the second functional, once it is predicted to gain under 4 meV more in the first or 8 meV in the second, and that gain is counted. One that runs out of steps may have up to 50 meV left. The size correction (after Kumagai and Oba) uses a static permittivity of 13.3 to 14.3 by axis.", "Only its likeliest places were calculated, so a lower one may have been missed. Only the nearest neighbours are listed, so longer bonds may be left out.", "The remaining notes are on the crystal's structure and ground state.", "r²SCAN+rVV10 puts Cu's and Ag's filled d levels too high, so such a compound's gap is typically 0.6 to 1.1 eV too narrow, and can close.", "With spin–orbit coupling a gap in r²SCAN+rVV10 is usually too narrow, so it needn't be nearer the real one than the gap without."], "structure": {"cell": {"a": 6.145, "c": 11.901}, "sites": [["Ag", "2a", 0, 0, 0], ["In", "2c", 0, 0.5, 0.25], ["Ge", "2b", 0, 0, 0.5], ["Te", "8g", 0.2054, 0.2677, 0.6329]], "relaxed_in": "r²SCAN+rVV10", "starting_structure": "a guess, made by putting other elements into another crystal's structure, and relaxing or resizing it with learned potentials"}, "values": {"host_band_gap_eV": 1.35, "stable_charges": [1, -1], "transition_levels": [{"charges": "+1/-1", "above_valence_band_eV": 0.94, "below_conduction_band_eV": 0.41}]}, "ground_state": {"method": "r²SCAN+rVV10", "program": "our DFT code", "energy_above_hull_meV_per_atom": 0, "magnetic_order": "none"}, "notes_on_the_results": {"notes": ["VASP then ran HSE06 on three of the defect's structures and on the perfect cell, with the atoms held. Those are the states that were stable in r²SCAN or might become so, and the hybrid hasn't tested any other charge. The valence-band top is the perfect cell's highest level, moved by r²SCAN's step from its k-point to the true top, and the gap of 1.3 eV is HSE06's by our DFT code. These values leave out spin–orbit coupling, which narrows the ground state's gap by 0.24 eV.", "As the Fermi level rises through the gap, the defect's charge goes from +1 to −1. (+1/−1) lies 0.94 eV above the valence-band top and 0.41 eV below the conduction-band bottom. It takes more than one electron at once (negative U), and there the charge 0 lies 0.28 eV higher.", "Counting from the valence-band top, the study from r²SCAN+rVV10's energies, in the same gap, has (+1/−1) at 0.84 eV.", "At a charge of +1, it has 1 Te at 1.71 Å. At a charge of −1, it has 1 Ge at 1.59 Å, and one Ge atom has moved 0.9 Å towards it."]}, "run_times": {"this_property": ["Our DFT code, r²SCAN single point, 2 runs (7 atoms): 10 s (4×4×4 k-mesh) and 28 s (200 k-points) on 4 vCPUs (AMD EPYC).", "Our DFT code, r²SCAN single point with band energies, 2 runs (7 atoms, 5×5×5 k-mesh): 14 s (bands at 6 k-points) and 27 s (bands at 87 k-points) on 4 vCPUs (AMD EPYC).", "Our DFT code, HSE06 single point with band energies (7 atoms, 75 k-points, bands at 2 k-points): 72 s on 16 vCPUs (AMD EPYC).", "Our DFT code, HSE06 single point (7 atoms, 75 k-points): 80 s on 16 vCPUs (AMD EPYC).", "Our DFT code, r²SCAN single point with band energies (7 atoms, 75 k-points, bands at 4 k-points): 8 s on 4 vCPUs (AMD EPYC).", "Our DFT code, r²SCAN DFPT Γ-point phonons, permittivity and Born charges with their ground state (7 atoms, 5×5×5 k-mesh, 7×7×7 k-mesh for the density and further k-points of its own for the field's response): 2.8 min on 16 vCPUs (AMD EPYC).", "pydefect, finite-size charge corrections, 11 runs: 2 to 3 s each on 4 vCPUs, summing to 25 s.", "Its runs, timed or not, include those on the perfect crystal, and the semilocal search for the defect's structures."]}}